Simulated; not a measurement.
{"formula": "Mn2VGa", "space_group": "P4/mmm", "property": "optical response and colour of a metal", "method": {"name": "r²SCAN", "program": "dft", "known_error": "In our tests on 21 metals, its reflectance near 633 nm missed the measured one by 4 percentage points in the median, but by 19 to 28 in copper, TiN and AuAl₂, and in an earlier test by 38 in VN."}, "notes": ["The spectrum is that of independent particles, without local fields or spin–orbit coupling. The free electrons' damping isn't calculated, but taken as 0.1 eV. The transitions between bands are smeared by 0.1 eV, and their lifetimes, which would smooth peaks and dips, are left out.", "A reflectance is a flat surface's at normal incidence, and the colour is that of its mirror reflection in daylight. They and ε are means over polarisations. The film is free-standing and has that mean ε, and the sunlight is AM1.5G. The sphere is far smaller than the wavelength, and a value for a range is a mean over photon energy. The dip is the lowest clear local minimum from 390 to 750 nm, and its place is only rough.", "These are the figures of the magnetic order that is given, and can change much with that order. The plasma energy and colour can be far off if the moments are false.", "The lowest plasmon is taken as the first energy at which ε₁ rises through zero with an ε₂ under 2, or under 5 if that zero is sharp. The strongest peak of energy loss can lie far higher. Over 8 eV ε₁ often grazes zero, so the plasmon can be many eV wide, and another zero could have counted. Its energy hasn't been tested against measurement.", "The remaining notes are on the crystal's structure and ground state.", "r²SCAN can give a metal moments that are too large, or that the real one lacks, and can choose the wrong order.", "r²SCAN's large moments on Mn made several metals' volumes over 5% too large in our tests."], "values": {"unscreened_plasma_energy_of_free_electrons_eV": 3.77, "least_unscreened_plasma_energy_over_polarisations_eV": 3.53, "polarisation_of_plasmon_and_onset": "along c", "lowest_plasmon_eV": 15.87, "interband_onset_eV": null, "reflectance_percent": {"450 nm": 50, "550 nm": 48, "633 nm": 51, "650 nm": 51}, "permittivity_at_633_nm": {"ε1": 6.5, "ε2": 21}, "dip_in_reflectance": {"wavelength_nm": 550, "reflectance_percent": 48}, "interband_ε2": {"0.5 eV": 28, "0.75 eV": 28, "1 eV": 25, "1.25 eV": 21, "1.5 eV": 22, "2 eV": 20, "3 eV": 19, "5 eV": 9.1}, "colour_CIELAB": {"L*": 76, "a*": 2, "b*": -1, "C*": 2}, "sunlight_absorbed_by_an_opaque_piece_percent": 48, "daylight_through_a_10_nm_film_percent": 23, "width_of_hyperbolic_range_eV": 0.0, "absorption_of_a_small_sphere_in_water_um2_per_um3": {"400 to 700 nm": 11, "700 to 1350 nm": 4.9}, "mean_interband_ε2_from_800_to_2500_nm": 24}, "structure": {"cell": {"a": 4.232, "c": 3.094}, "sites": [["Mn", "2e", 0, 0.5, 0.5], ["V", "1a", 0, 0, 0], ["Ga", "1c", 0.5, 0.5, 0]], "relaxed_in": "r²SCAN", "starting_structure": "a calculated one from the Open Quantum Materials Database"}, "ground_state": {"method": "r²SCAN", "program": "dft", "energy_above_hull_meV_per_atom": 21, "magnetic_order": "ferrimagnetic"}, "notes_on_the_results": {"notes": ["The free electrons' plasma energy is 3.77 eV (3.5 across c and 4.2 along c). The plasmon is given for light polarised along c, where the crystal conducts best. That polarisation's ε₁ first rises through zero at 1.16 eV, but with an ε₂ of 21 that is too damped to count as a plasmon. The lowest zero that is sharp, or has little loss, is the plasmon at 15.87 eV.", "Up to 8 eV, the mean ε₂ of the transitions between bands has local peaks of 28 at 0.6 eV and 7.1 at 7.2 eV. For light polarised along c, the ε₂ of the transitions between bands is already over 1 at 0.3 eV, the lowest energy that is looked at, so no onset is given. A clear window, in which it stays under 1 just above the plasmon, is looked for only where the plasmon lies under 5 eV.", "At 633 nm, depending on the polarisation, it reflects 50% across c and 53% along c, a contrast of 4 points by the unrounded values.", "The absorption of a small sphere of it in water has no strong, clear peak between 0.5 and 5 eV, but rises to 59 μm² per μm³ by 5 eV. The sphere's plasmon needs ε₁ near −3.5 and a small ε₂.", "From 0.59 eV to 1.16 eV, ε₁ is negative for one polarisation and positive for another, and that is the widest of several such stretches. But to count as hyperbolic it has to be larger in size than ε₂ in both, and no such range is 0.05 eV wide. Within that stretch it comes nearest at 0.80 eV, where ε is 8.9 + 28i across c and −11 + 35i along c.", "The remaining notes are on the crystal's structure and ground state.", "The crystal lies 21 meV per atom above another structure of this formula, one from the Materials Project in space group Fm-3m."]}, "run_times": {"this_property": ["r²SCAN single point with independent-particle optics (4 atoms, 3,630 k-points, 1,815-point k-mesh for the optics, 65 bands, k·p interpolation between the k-points, spin-polarised): 92 s on 4 vCPUs (AMD EPYC)."]}}